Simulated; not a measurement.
{"formula": "CuV2Te2O10", "space_group": "P-1", "property": "magnetic ordering temperature, exchange couplings and magnons", "method": {"name": "r²SCAN+U (U = 3 eV on Cu and 1 eV on V) fit to collinear orders' energies, with a classical Monte Carlo", "program": "The DFT code and UppASD 6.0.2", "known_error": "Our tests had too few crystals with such spins to give its error."}, "notes": ["The couplings are from the energies of collinear orders, with the relaxed crystal held. 14 runs were made, in cells of up to 30 atoms. The k-meshes have 24 to 36 points.", "They are fitted to E = −Σ J e·e over pairs of unit vectors, so a positive J favours parallel spins. There are 7 couplings, out to 8.7 Å, which take in those of longer bonds. They have as many terms as there are energies, so nothing tests the fit.", "The magnons are from linear spin-wave theory without anisotropy.", "Without a U, this fit gave KCuF₃ five times its measured temperature, so with spins on Cu its temperatures may be far too high.", "The Curie–Weiss temperature is much rougher than an ordering temperature, and can have the wrong sign where couplings compete.", "A coupling's neighbours are the number of such pairs that an atom of its first site has, on average.", "With the same couplings, quantum spins S would have mean-field and Curie–Weiss temperatures (S + 1)/S times as large as these classical ones.", "With a U the couplings and magnons may still be too strong. Classical spins order too low, which can hide that in the temperature.", "The values leave out spin–orbit coupling.", "The remaining notes are on the crystal's structure and ground state.", "In our tests on ten oxides and oxychlorides of divalent Cu, the gap in r²SCAN with a U missed measured ones by 0.4 eV on average, and was from 1.0 too narrow to 0.4 too wide.", "r²SCAN+U can choose the wrong magnetic order, or give one to a crystal that really has none."], "structure": {"cell": {"a": 4.848, "b": 6.41, "c": 6.406, "alpha": 85.56, "beta": 71.43, "gamma": 71.41}, "sites": [["Cu", "1a", 0, 0, 0], ["V", "2i", 0.3583, 0.3686, 0.882], ["Te", "2i", 0.2822, 0.216, 0.4084], ["O", "2i", 0.0435, 0.2856, 0.0248], ["O", "2i", 0.2778, 0.4145, 0.6169], ["O", "2i", 0.2964, 0.9563, 0.6678], ["O", "2i", 0.3555, 0.8592, 0.1743], ["O", "2i", 0.4054, 0.4203, 0.1728]], "relaxed_in": "r²SCAN+U (U = 3 eV on Cu and 1 eV on V)", "starting_structure": "a calculated one from the Open Quantum Materials Database"}, "values": {"neel_temperature_K": 12, "mean_field_temperature_K": 19, "curie_weiss_temperature_K": -18, "model_keeps_the_order": true, "magnon_bandwidth_meV": 10, "fastest_magnon_speed_km_per_s": 7.2, "slowest_magnon_speed_km_per_s": 1.7, "mean_spins_with_what_they_induce_μB": {"Cu": 1.0}, "chief_couplings": [{"pair": "Cu–Cu", "distance_Å": 4.85, "neighbours": 2, "spins": "parallel", "J_meV": 0.09}, {"pair": "Cu–Cu", "distance_Å": 6.41, "neighbours": 2, "spins": "opposed", "J_meV": -1.17}, {"pair": "Cu–Cu", "distance_Å": 6.41, "neighbours": 2, "spins": "opposed", "J_meV": -0.05}, {"pair": "Cu–Cu", "distance_Å": 6.69, "neighbours": 2, "spins": "opposed", "J_meV": -1.15}, {"pair": "Cu–Cu", "distance_Å": 6.69, "neighbours": 2, "spins": "opposed", "J_meV": -0.04}, {"pair": "Cu–Cu", "distance_Å": 8.51, "neighbours": 2, "spins": "parallel", "J_meV": -0.05}, {"pair": "Cu–Cu", "distance_Å": 8.7, "neighbours": 2, "spins": "parallel", "J_meV": -0.01}]}, "ground_state": {"method": "r²SCAN+U", "program": "dft", "energy_above_hull_meV_per_atom": 0, "magnetic_order": "antiferromagnetic"}, "notes_on_the_results": {"notes": ["All of one atom's couplings add up to: Cu +4.90 meV. In such a sum each counts as positive where it favours this order. In the model, parallel spins lie 4.8 meV per spin above this order, with the structure held.", "In the model this order is stable against every small turn, so no spiral, canting or other order lies lower."]}, "run_times": {"this_property": ["r²SCAN+U single point, 14 runs (30 atoms, spin-polarised): from 11 s (24 k-points) to 22 s (36 k-points) on 16 vCPUs (AMD EPYC), summing to 3.9 min.", "UppASD, classical Heisenberg Monte Carlo temperature scan with the model's ground state and spin waves (2 spins and 14 couplings per cell, supercells of some thousands of spins): 23 s on 16 vCPUs (AMD EPYC).", "Together these used 69 vCPU-minutes."]}}